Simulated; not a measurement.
{"material": "LaYO₃/LaSc₀.₂₅Lu₀.₇₅O₃ on LaSc₀.₂₅Lu₀.₇₅O₃(001)", "family": "junctions of perovskite oxides", "design": {"substrate": "LaSc0.25Lu0.75O3", "face": "001", "first": "LaYO3", "second": "LaSc0.25Lu0.75O3"}, "junction": "LaYO₃/LaSc₀.₂₅Lu₀.₇₅O₃ on LaSc₀.₂₅Lu₀.₇₅O₃(001)", "structure": "perovskite", "substrate": "LaSc₀.₂₅Lu₀.₇₅O₃", "face": "(001)", "method": {"program": "dft", "version": "0.2.0 for most permittivities and relaxations of superlattices", "settings": "PAW at 520 eV. Each layer is relaxed in r²SCAN as a strained bulk crystal. Its band edges are those of a dielectric-dependent hybrid, which is PBE0 with its share of exact exchange set once to the inverse of the layer's electronic permittivity in r²SCAN. r²SCAN adds the shifts from a finer k-mesh and from spin–orbit coupling. The potentials at the atoms of an r²SCAN superlattice line up the two layers, whose middles are held while the interfaces relax, and the barriers are the mean of its two interfaces'."}, "check_against_measurements": {"summary": "The barrier for holes was compared with five measured junctions (Schafranek et al., 2011; Treske et al., 2015; Baniecki et al., 2017; Kim et al., 2019; Hoffmann et al., 2026), which are too few for a verdict. Two of the five are photoemission values that their authors think 0.3 and 0.4 eV too small, and two more junctions were left out since laboratories disagree. Its mean error was 0.58 eV in a value, more than the measured values' mean size of 0.34 eV, and 0.43 eV in a change between two junctions, which beats predicting no change (0.73 eV) only through one of the five. Two barriers calculated as 1.1 eV were measured as 0.16 and 0.30 eV, and one calculated as −0.54 eV as 0.15 eV. HSE06, which hadn't been chosen beforehand, did better on the same five, with 0.37 eV in a value and 0.16 eV in a change. The barrier for electrons did worse than predicting no change, with a mean error of 1.2 eV on six junctions, whose values were derived from valence offsets and gaps, or from tunnelling fits that their authors call underestimates (Kim et al., 2017 and 2019; Cho et al., 2021). Alloys and the gaps are unchecked.", "properties": {"barrier for holes": {"bar": "missed, with too few cases, an error in a change of 0.43 eV, against a bar of 0.35 and 0.73 for predicting no change, and an error in a value of 0.58 eV, against a bar of 0.17", "least_change_taken_as_resolved": "0.75 eV"}}, "failed": {"barrier for electrons": "an error in a change of 0.83 eV, against a bar of 0.13 and 0.27 for predicting no change"}}, "warnings": "An alloy is one small ordered cell, the interfaces are undoped, and the atoms don't vibrate. Whether a layer could be grown, or would relax its strain, separate or take another structure, is untested. Each bulk layer keeps a centre of inversion, so a ferroelectric is calculated unpolarised. The superlattice's free planes can polarise. In five junctions with a titanate, barring their moves in the plane changed the r²SCAN line-up by up to 0.05 eV. Relaxed in the DFT code's r²SCAN, eleven alloys' lattice constants lay from 0.1% below to 0.8% above the interpolated ones, so an alloy's strains can be out by that much. Two B cations in equal amounts are in rock-salt order, whose gap may be far from a random alloy's. The layers share an AO plane at one interface and a BO₂ plane at the other, and the barriers are the mean of the two. Those planes leave no charge even where the cations' valences differ, so any electron gas is left out.", "definitions": "The barrier for electrons is the second layer's conduction edge less the first's, and that for holes is the first's valence edge less the second's. Of the four methods, the last is the result, and the only one that the check against measurements speaks of. The substrate only sets the lattice in the plane. Strain is positive under tension, against a lattice that in an alloy is interpolated linearly between calculated ones.", "barriers_from_the_first_layer_into_the_second_eV": {"r²SCAN": {"electrons": -0.284, "holes": -0.409}, "HSE06": {"electrons": -0.124, "holes": -0.154}, "dielectric-dependent hybrid": {"electrons": -0.158, "holes": -0.23}, "that hybrid with spin–orbit coupling": {"electrons": -0.157, "holes": -0.424}}, "calculated_alignment": "straddling (type I)", "layers": [{"material": "LaYO₃", "is_an_ordered_model_of_an_alloy": false, "strains_along_the_cell_vectors_in_the_plane_percent": [-2.18, -2.18], "principal_strains_in_the_plane_percent": [-2.18, -2.18], "strain_along_the_growth_percent": 2.71, "mean_bonds_A": {"Y–O": 2.25}, "mean_B_O_B_angles_degrees": {"in the plane": 139.3, "across the plane": 139.3}, "electronic_permittivity_r2scan": 4.25, "share_of_exact_exchange": 0.235, "orbitals_of_the_edges_r2scan": {"valence": {"O 2p": 0.928, "Y 4p": 0.008, "La 5p": 0.026, "La 5d": 0.019, "La 4f": 0.008}, "conduction": {"O 2p": 0.02, "Y 4d": 0.373, "La 5d": 0.116, "La 4f": 0.49}}, "gap_eV": {"r²SCAN": 5.019, "HSE06": 6.285, "dielectric-dependent hybrid": 6.877, "that hybrid with spin–orbit coupling": 6.877}, "structure_before_relaxing_A": {"symbols": ["O", "O", "O", "O", "O", "O", "O", "O", "O", "O", "O", "O", "Y", "Y", "Y", "Y", "La", "La", "La", "La"], "cell": [[5.869, 0.0, 0.0], [0.0, 5.869, 0.0], [0.0, 0.0, 8.599146]], "positions": [[1.320525, 1.613975, -0.21496], [4.255025, 1.320525, 0.21496], [1.613975, 4.548475, -0.21496], [4.548475, 4.255025, 0.21496], [0.293475, 0.0, 2.149786], [2.641025, 2.9345, 2.149786], [1.320525, 1.613975, 4.514533], [4.255025, 1.320525, 4.084612], [1.613975, 4.548475, 4.514533], [4.548475, 4.255025, 4.084612], [-0.293475, 0.0, 6.449359], [3.227975, 2.9345, 6.449359], [0.0, 0.0, 0.0], [2.9345, 2.9345, 0.0], [0.0, 0.0, 4.299573], [2.9345, 2.9345, 4.299573], [2.9345, 0.0, 2.149786], [0.0, 2.9345, 2.149786], [2.9345, 0.0, 6.449359], [0.0, 2.9345, 6.449359]]}, "structure_after_relaxing_A": {"symbols": ["O", "O", "O", "O", "O", "O", "O", "O", "O", "O", "O", "O", "Y", "Y", "Y", "Y", "La", "La", "La", "La"], "cell": [[5.869, 0.0, 0.0], [0.0, 5.869, 0.0], [0.0, 0.0, 8.716173]], "positions": [[1.156681, 1.779368, 8.084664], [4.091181, 1.155132, 0.631509], [1.777819, 4.713868, 8.084664], [4.712319, 4.089632, 0.631509], [0.744622, 0.315854, 2.179043], [2.189878, 3.250354, 2.179043], [1.156681, 1.779368, 4.989596], [4.091181, 1.155132, 3.726577], [1.777819, 4.713868, 4.989596], [4.712319, 4.089632, 3.726577], [5.124378, -0.315854, 6.53713], [3.679122, 2.618646, 6.53713], [0.0, 0.0, -0.0], [2.9345, 2.9345, -0.0], [0.0, 0.0, 4.358087], [2.9345, 2.9345, 4.358087], [3.04085, -0.268089, 2.179043], [-0.10635, 2.666411, 2.179043], [2.82815, 0.268089, 6.53713], [0.10635, 3.202589, 6.53713]]}}, {"material": "LaSc₀.₂₅Lu₀.₇₅O₃", "is_an_ordered_model_of_an_alloy": true, "strains_along_the_cell_vectors_in_the_plane_percent": [0.0, 0.0], "principal_strains_in_the_plane_percent": [0.0, 0.0], "strain_along_the_growth_percent": 0.1, "mean_bonds_A": {"Sc–O": 2.132, "Lu–O": 2.203}, "warning": "The spin–orbit shift of a valence edge with Lu 4f in it is r²SCAN's, and is too large. In LaLuO₃ the DFT code gives 0.21 eV in r²SCAN, and 0.04 eV in the hybrid itself.", "mean_B_O_B_angles_degrees": {"in the plane": 144.6, "across the plane": 141.7}, "electronic_permittivity_r2scan": 4.43, "share_of_exact_exchange": 0.225, "orbitals_of_the_edges_r2scan": {"valence": {"O 2p": 0.685, "Lu 5p": 0.007, "Lu 4f": 0.284, "La 5d": 0.015, "La 4f": 0.006}, "conduction": {"O 2p": 0.022, "Sc 3d": 0.286, "Lu 5d": 0.192, "La 5d": 0.104, "La 4f": 0.394}}, "gap_eV": {"r²SCAN": 4.325, "HSE06": 6.008, "dielectric-dependent hybrid": 6.49, "that hybrid with spin–orbit coupling": 6.296}, "structure_before_relaxing_A": {"symbols": ["O", "O", "O", "O", "O", "O", "O", "O", "O", "O", "O", "O", "Sc", "Lu", "Lu", "Lu", "La", "La", "La", "La"], "cell": [[5.869, 0.0, 0.0], [0.0, 5.869, 0.0], [0.0, 0.0, 8.301]], "positions": [[1.320525, 1.613975, -0.2075], [4.255025, 1.320525, 0.2075], [1.613975, 4.548475, -0.2075], [4.548475, 4.255025, 0.2075], [0.293485, 0.0, 2.07525], [2.641015, 2.9345, 2.07525], [1.320525, 1.613975, 4.358], [4.255025, 1.320525, 3.943], [1.613975, 4.548475, 4.358], [4.548475, 4.255025, 3.943], [-0.293485, 0.0, 6.22575], [3.227985, 2.9345, 6.22575], [0.0, 0.0, 0.0], [2.9345, 2.9345, 0.0], [0.0, 0.0, 4.1505], [2.9345, 2.9345, 4.1505], [2.9345, 0.0, 2.07525], [0.0, 2.9345, 2.07525], [2.9345, 0.0, 6.22575], [0.0, 2.9345, 6.22575]]}, "structure_after_relaxing_A": {"symbols": ["O", "O", "O", "O", "O", "O", "O", "O", "O", "O", "O", "O", "Sc", "Lu", "Lu", "Lu", "La", "La", "La", "La"], "cell": [[5.869, 0.0, 0.0], [0.0, 5.869, 0.0], [0.016425, -0.0278, 8.309217]], "positions": [[1.170336, 1.696155, 7.829001], [4.163558, 1.156516, 0.486239], [1.721867, 4.684685, 7.822978], [4.715089, 4.145046, 0.480216], [0.66996, 0.247978, 2.026892], [2.25747, 3.193745, 2.072764], [1.155357, 1.77517, 4.682999], [4.088941, 1.128522, 3.616834], [1.796484, 4.712679, 4.692384], [4.730068, 4.066031, 3.626218], [5.215465, -0.275778, 6.282325], [3.627955, 2.647456, 6.236453], [0.0, -0.0, 0.0], [2.9345, 2.9345, -0.0], [0.008213, -0.0139, 4.154609], [2.942713, 2.9206, 4.154609], [3.010972, -0.256927, 2.042624], [-0.062788, 2.661341, 2.03832], [2.874453, 0.229128, 6.266593], [0.079213, 3.17986, 6.270898]]}}], "superlattice": {"thicknesses_A": {"LaSc₀.₂₅Lu₀.₇₅O₃": 22.9, "LaYO₃": 28.3}, "atoms_held": [1, 3, 6, 8, 11, 14, 17, 20, 23, 26, 29, 31, 34, 36, 39, 42, 45, 48, 51, 53, 56, 59, 63, 66, 70, 73, 76, 79, 82, 85, 89, 92, 95, 98, 102, 105, 108, 111, 115, 118], "structure_before_relaxing_A": {"symbols": ["O", "O", "O", "O", "O", "O", "O", "O", "O", "O", "O", "O", "O", "O", "O", "O", "O", "O", "O", "O", "O", "O", "O", "O", "O", "O", "O", "O", "O", "O", "O", "O", "O", "Sc", "Sc", "Sc", "Lu", "Lu", "Lu", "Lu", "Lu", "Lu", "Lu", "Lu", "La", "La", "La", "La", "La", "La", "La", "La", "La", "La", "La", "O", "O", "O", "O", "O", "O", "O", "O", "O", "O", "O", "O", "O", "O", "O", "O", "O", "O", "O", "O", "O", "O", "O", "O", "O", "O", "O", "O", "O", "O", "O", "O", "O", "O", "O", "O", "O", "O", "O", "Y", "Y", "Y", "Y", "Y", "Y", "Y", "Y", "Y", "Y", "Y", "Y", "Y", "La", "La", "La", "La", "La", "La", "La", "La", "La", "La", "La", "La", "La"], "cell": [[5.869, 0.0, 0.0], [0.0, 5.869, 0.0], [0.045169, -0.07645, 51.177909]], "positions": [[1.19908, 1.647505, 50.697693], [1.170336, 1.696155, 7.829001], [1.186761, 1.668355, 16.138218], [4.179983, 1.128716, 8.795456], [4.196408, 1.100916, 17.104673], [1.750611, 4.636035, 50.69167], [1.721867, 4.684685, 7.822978], [1.738292, 4.656885, 16.132195], [4.731514, 4.117246, 8.789433], [4.747939, 4.089446, 17.09865], [0.66996, 0.247978, 2.026892], [0.686385, 0.220178, 10.336109], [0.70281, 0.192378, 18.645326], [2.25747, 3.193745, 2.072764], [2.273895, 3.165945, 10.381981], [2.29032, 3.138145, 18.691198], [1.155357, 1.77517, 4.682999], [1.171782, 1.74737, 12.992216], [1.188207, 1.71957, 21.301433], [4.088941, 1.128522, 3.616834], [4.105366, 1.100722, 11.926051], [4.121791, 1.072922, 20.235268], [1.796484, 4.712679, 4.692384], [1.812909, 4.684879, 13.001601], [1.829334, 4.657079, 21.310818], [4.730068, 4.066031, 3.626218], [4.746493, 4.038231, 11.935435], [4.762918, 4.010431, 20.244652], [5.215465, 5.593222, 6.282325], [5.23189, 5.565422, 14.591542], [3.627955, 2.647456, 6.236453], [3.64438, 2.619656, 14.54567], [3.660805, 2.591856, 22.854887], [-0.0, -0.0, -0.0], [0.016425, 5.8412, 8.309217], [0.03285, 5.8134, 16.618434], [2.950925, 2.9067, 8.309217], [2.96735, 2.8789, 16.618434], [0.008213, 5.8551, 4.154609], [0.024638, 5.8273, 12.463826], [0.041063, 5.7995, 20.773043], [2.942713, 2.9206, 4.154609], [2.959138, 2.8928, 12.463826], [2.975563, 2.865, 20.773043], [3.010972, 5.612073, 2.042624], [3.027397, 5.584273, 10.351841], [3.043822, 5.556473, 18.661058], [5.806212, 2.661341, 2.03832], [5.822637, 2.633541, 10.347537], [5.839062, 2.605741, 18.656754], [2.874453, 0.229128, 6.266593], [2.890878, 0.201328, 14.57581], [0.079213, 3.17986, 6.270898], [0.095638, 3.15206, 14.580115], [0.112063, 3.12426, 22.889332], [1.20185, 1.702918, 24.397881], [1.20185, 1.702918, 33.114054], [1.20185, 1.702918, 41.830227], [4.13635, 1.078682, 25.660899], [4.13635, 1.078682, 34.377072], [4.13635, 1.078682, 43.093245], [4.091181, 1.155132, 0.631509], [1.822988, 4.637418, 24.397881], [1.822988, 4.637418, 33.114054], [1.822988, 4.637418, 41.830227], [4.757488, 4.013182, 25.660899], [4.757488, 4.013182, 34.377072], [4.757488, 4.013182, 43.093245], [4.712319, 4.089632, 0.631509], [0.789791, 0.239404, 27.208433], [0.789791, 0.239404, 35.924606], [0.789791, 0.239404, 44.640779], [2.235047, 3.173904, 27.208433], [2.235047, 3.173904, 35.924606], [2.235047, 3.173904, 44.640779], [1.20185, 1.702918, 30.018986], [1.20185, 1.702918, 38.735159], [1.20185, 1.702918, 47.451332], [4.13635, 1.078682, 28.755967], [4.13635, 1.078682, 37.47214], [4.13635, 1.078682, 46.188313], [1.822988, 4.637418, 30.018986], [1.822988, 4.637418, 38.735159], [1.822988, 4.637418, 47.451332], [4.757488, 4.013182, 28.755967], [4.757488, 4.013182, 37.47214], [4.757488, 4.013182, 46.188313], [5.169547, 5.476696, 22.850347], [5.169547, 5.476696, 31.56652], [5.169547, 5.476696, 40.282693], [5.169547, 5.476696, 48.998866], [3.724291, 2.542196, 31.56652], [3.724291, 2.542196, 40.282693], [3.724291, 2.542196, 48.998866], [0.045169, 5.79255, 25.02939], [0.045169, 5.79255, 33.745563], [0.045169, 5.79255, 42.461736], [2.979669, 2.85805, 25.02939], [2.979669, 2.85805, 33.745563], [2.979669, 2.85805, 42.461736], [2.9345, 2.9345, -0.0], [0.045169, 5.79255, 29.387477], [0.045169, 5.79255, 38.10365], [0.045169, 5.79255, 46.819823], [2.979669, 2.85805, 29.387477], [2.979669, 2.85805, 38.10365], [2.979669, 2.85805, 46.819823], [3.086019, 5.524461, 27.208433], [3.086019, 5.524461, 35.924606], [3.086019, 5.524461, 44.640779], [5.807819, 2.589961, 27.208433], [5.807819, 2.589961, 35.924606], [5.807819, 2.589961, 44.640779], [2.873319, 0.191639, 22.850347], [2.873319, 0.191639, 31.56652], [2.873319, 0.191639, 40.282693], [2.873319, 0.191639, 48.998866], [0.151519, 3.126139, 31.56652], [0.151519, 3.126139, 40.282693], [0.151519, 3.126139, 48.998866]]}, "structure_after_relaxing_A": {"symbols": ["O", "O", "O", "O", "O", "O", "O", "O", "O", "O", "O", "O", "O", "O", "O", "O", "O", "O", "O", "O", "O", "O", "O", "O", "O", "O", "O", "O", "O", "O", "O", "O", "O", "Sc", "Sc", "Sc", "Lu", "Lu", "Lu", "Lu", "Lu", "Lu", "Lu", "Lu", "La", "La", "La", "La", "La", "La", "La", "La", "La", "La", "La", "O", "O", "O", "O", "O", "O", "O", "O", "O", "O", "O", "O", "O", "O", "O", "O", "O", "O", "O", "O", "O", "O", "O", "O", "O", "O", "O", "O", "O", "O", "O", "O", "O", "O", "O", "O", "O", "O", "O", "Y", "Y", "Y", "Y", "Y", "Y", "Y", "Y", "Y", "Y", "Y", "Y", "Y", "La", "La", "La", "La", "La", "La", "La", "La", "La", "La", "La", "La", "La"], "cell": [[5.869, 0.0, 0.0], [0.0, 5.869, 0.0], [0.045169, -0.07645, 51.177909]], "positions": [[1.170375, 1.628933, 50.62799], [1.170336, 1.696155, 7.829001], [1.182823, 1.671099, 16.142448], [4.179983, 1.128716, 8.795456], [4.187512, 1.089047, 17.093316], [1.735382, 4.64102, 50.614779], [1.721867, 4.684685, 7.822978], [1.742528, 4.658136, 16.136355], [4.731514, 4.117246, 8.789433], [4.756207, 4.078417, 17.085059], [0.680074, 0.246079, 1.99816], [0.686385, 0.220178, 10.336109], [0.692443, 0.186995, 18.636696], [2.256337, 3.194233, 2.059316], [2.273895, 3.165945, 10.381981], [2.30295, 3.132235, 18.692577], [1.159261, 1.769078, 4.673866], [1.171782, 1.74737, 12.992216], [1.2024, 1.702846, 21.276144], [4.094047, 1.12355, 3.601822], [4.105366, 1.100722, 11.926051], [4.113737, 1.066448, 20.225862], [1.801338, 4.708479, 4.685436], [1.812909, 4.684879, 13.001601], [1.814949, 4.644246, 21.283154], [4.734597, 4.059563, 3.612033], [4.746493, 4.038231, 11.935435], [4.770586, 3.997763, 20.225905], [5.219094, 5.58937, 6.273051], [5.23189, 5.565422, 14.591542], [3.628122, 2.644525, 6.230989], [3.64438, 2.619656, 14.54567], [3.700135, 2.568186, 22.883123], [-0.011734, -0.013836, -0.056518], [0.016425, 5.8412, 8.309217], [0.027584, 5.809607, 16.613284], [2.950925, 2.9067, 8.309217], [2.971499, 2.875462, 16.616733], [0.014963, 5.847699, 4.137804], [0.024638, 5.8273, 12.463826], [0.022737, 5.794164, 20.760621], [2.945948, 2.915303, 4.143261], [2.959138, 2.8928, 12.463826], [2.997136, 2.865675, 20.781234], [3.017161, 5.603193, 2.032822], [3.027397, 5.584273, 10.351841], [3.028918, 5.552838, 18.651682], [5.813843, 2.647182, 2.024092], [5.822637, 2.633541, 10.347537], [5.853584, 2.602223, 18.642697], [2.876182, 0.225614, 6.261875], [2.890878, 0.201328, 14.57581], [0.080886, 3.1764, 6.264046], [0.095638, 3.15206, 14.580115], [0.137389, 3.129396, 22.840209], [1.196191, 1.710442, 24.390919], [1.20185, 1.702918, 33.114054], [1.205298, 1.698634, 41.828984], [4.141754, 1.094337, 25.674618], [4.13635, 1.078682, 34.377072], [4.145258, 1.094642, 43.114315], [4.165209, 1.113886, 0.463122], [1.81945, 4.643257, 24.391111], [1.822988, 4.637418, 33.114054], [1.815728, 4.635961, 41.829898], [4.742992, 4.03079, 25.676275], [4.757488, 4.013182, 34.377072], [4.74144, 4.028835, 43.116391], [4.754077, 4.127367, 0.458108], [0.795403, 0.249481, 27.217078], [0.789791, 0.239404, 35.924606], [0.791379, 0.246124, 44.667639], [2.2234, 3.183943, 27.219996], [2.235047, 3.173904, 35.924606], [2.215797, 3.180008, 44.651751], [1.202965, 1.705418, 30.02767], [1.20185, 1.702918, 38.735159], [1.189572, 1.704759, 47.508226], [4.140901, 1.090322, 28.76085], [4.13635, 1.078682, 37.47214], [4.140446, 1.090059, 46.202205], [1.819356, 4.64038, 30.027649], [1.822988, 4.637418, 38.735159], [1.814099, 4.636131, 47.508988], [4.749878, 4.024678, 28.761024], [4.757488, 4.013182, 37.47214], [4.733406, 4.031139, 46.213102], [5.188415, 5.502096, 22.872505], [5.16871, 5.480063, 31.569662], [5.169547, 5.476696, 40.282693], [5.199194, 5.503332, 49.066684], [3.723819, 2.545664, 31.569649], [3.724291, 2.542196, 40.282693], [3.692619, 2.556193, 48.980251], [0.05273, 5.799952, 25.044201], [0.045169, 5.79255, 33.745563], [0.047316, 5.796075, 42.476122], [2.964394, 2.865083, 25.047979], [2.979669, 2.85805, 33.745563], [2.972122, 2.861879, 42.471152], [2.948274, 2.922753, -0.06609], [0.047073, 5.798688, 29.392825], [0.045169, 5.79255, 38.10365], [0.046521, 5.798267, 46.857504], [2.97507, 2.864108, 29.3936], [2.979669, 2.85805, 38.10365], [2.949891, 2.855664, 46.828414], [3.092753, 5.53131, 27.216582], [3.086019, 5.524461, 35.924606], [3.09334, 5.529797, 44.658736], [5.79616, 2.59709, 27.215846], [5.807819, 2.589961, 35.924606], [5.783909, 2.59469, 44.665571], [2.881273, 0.194247, 22.843633], [2.873501, 0.195062, 31.570858], [2.873319, 0.191639, 40.282693], [2.874684, 0.170623, 49.060008], [0.149963, 3.129638, 31.57113], [0.151519, 3.126139, 40.282693], [0.124662, 3.125505, 49.071135]]}}, "run_times": ["r²SCAN relaxation of a strained layer in the DFT code, 4 runs (20 atoms): 68 to 173 s each on 16 vCPUs (Intel Xeon).", "r²SCAN bands and permittivity of a strained layer in the DFT code, 2 runs (20 atoms): 78 to 314 s each on 16 vCPUs (Intel Xeon).", "r²SCAN, HSE06, dielectric-dependent hybrid and spin–orbit levels of a strained layer in the DFT code, 2 runs (20 atoms): 150 to 479 s each on 16 vCPUs (AMD EPYC, Intel Xeon).", "r²SCAN relaxation of the superlattice (120 atoms): 258 s on 16 vCPUs (Intel Xeon)."]}